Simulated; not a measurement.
{"formula": "BaMgIn", "space_group": "P4/nmm", "property": "electric field gradients and quadrupole couplings", "method": {"name": "r²SCAN", "program": "dft", "known_error": "In our tests on 74 crystals, 83 quadrupole couplings of various elements lay typically 10% from the measured ones, and within 25% four times in five, though small ones can be far off."}, "notes": ["The gradients are for atoms at rest. Vzz is the tensor's principal value of largest size. A coupling is the size of eQVzz/h, for the isotope's tabulated quadrupole moment Q (Stone, IAEA, INDC(NDS)-0833, 2021).", "Spin–orbit coupling is left out, which can move the gradients at and beside In. In our tests it moved some heavy elements' by next to nothing, and Bi's in Bi₂Se₃ by over half."], "caution": "Some of these results are doubtful; see the notes after them.", "structure": {"origin_choice": 2, "cell": {"a": 5.008, "c": 8.252}, "sites": [["Ba", "2c", 0.25, 0.25, 0.3312], ["Mg", "2a", 0.75, 0.25, 0], ["In", "2c", 0.25, 0.25, 0.7955]], "relaxed_in": "r²SCAN", "starting_structure": "a calculated one from the Alexandria database"}, "values": {"sites": {"Ba": {"Vzz_1e21_V_per_m2": 3.37, "asymmetry": 0.0, "isotope": "137Ba", "quadrupole_coupling_size_MHz": 19.3, "highest_NQR_line_MHz": 9.63}, "Mg": {"Vzz_1e21_V_per_m2": 0.09, "asymmetry": 0.0, "isotope": "25Mg", "quadrupole_coupling_size_MHz": 0.454, "highest_NQR_line_MHz": 0.136}, "In": {"Vzz_1e21_V_per_m2": 2.98, "asymmetry": 0.0, "Vzz_axis": "along c", "isotope": "115In", "quadrupole_coupling_size_MHz": 55.7, "highest_NQR_line_MHz": 9.29}}}, "ground_state": {"method": "r²SCAN", "program": "dft", "energy_above_hull_meV_per_atom": 0, "magnetic_order": "none"}, "notes_on_the_results": {"notes": ["By Löwdin's projections, In's p orbital along the axis of Vzz holds 1.01 electrons, and the two across it 1.00 each on average. These counts move charge from anions to cations, so they compare only between sites with like neighbours, and to about 0.03 electron. In our tests an imbalance of under 0.2 electron followed the gradient poorly.", "At Ba and Mg, a coarser mesh of k-points may change the gradient by up to a quarter, or by 0.04 × 10²¹ V/m² where it is small."]}, "run_times": {"this_property": ["r²SCAN single point with electric field gradients (6 atoms, 1,792 k-points): 8 s on 16 vCPUs (AMD EPYC).", "r²SCAN single point with electric field gradients (6 atoms, 968 k-points): 13 s on 4 vCPUs (AMD EPYC).", "r²SCAN single point (6 atoms, 392 k-points): 13 s on 4 vCPUs (AMD EPYC).", "Together these used 3.9 vCPU-minutes."]}}